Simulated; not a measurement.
{"formula": "CuCrO4", "space_group": "C2/c", "property": "relaxed structure and formation energy", "method": {"name": "r²SCAN", "program": "dft", "known_error": "On oxides and halides in our tests, it missed measured formation enthalpies by 0.07 eV per atom and volumes by 1% on average. Its competing phases and elements may have used any of our builds. Put on one zero, their energies agreed within 0.13 meV per atom in nine of ten, but about one magnetic run in fifty ended in another state."}, "notes": ["The hull is built from a list of measured and predicted phases of these elements, in the same method. Most of those were relaxed by a learned potential and then loosely by DFT, which in a few left the potential's cell as it was.", "In our tests the cohesive energies of 22 transition metals missed by 0.4 eV per atom on average, and a compound carries its elements' errors in proportion.", "A label such as O1 counts that element's sites, in the structure's order.", "The formation energy is relative to fcc Cu, antiferromagnetic bcc Cr and O₂ molecules.", "Its gap is called direct or indirect in the zone of the magnetic cell, which is twice as large as the crystal's primitive cell and folds its bands.", "r²SCAN can choose the wrong magnetic order, or give one to a crystal that really has none."], "caution": "Some of these results are doubtful; see the notes after them.", "structure": {"cell": {"a": 8.544, "b": 4.722, "c": 8.626, "beta": 90.81}, "sites": [["Cu", "4c", 0.25, 0.25, 0], ["Cr", "4e", 0, 0.0272, 0.25], ["O", "8f", 0.0586, 0.2286, 0.1063], ["O", "8f", 0.1454, 0.174, 0.8109]], "relaxed_in": "r²SCAN", "before_relaxation": {"source": "a calculated one from the Open Quantum Materials Database", "space_group": "C2/c", "cell": {"a": 7.615, "b": 5.389, "c": 7.383, "beta": 96.57}, "sites": [["Cu", "4c", 0.25, 0.25, 0], ["Cr", "4e", 0, 0.0978, 0.25], ["O", "8f", 0.0127, 0.2683, 0.0637], ["O", "8f", 0.1803, 0.0785, 0.7814]]}}, "values": {"formation_energy_eV_per_atom": -1.396, "energy_above_hull_meV_per_atom": 51, "cohesive_energy_eV_per_atom": 4.52, "band_gap_eV": 0.98, "gap_is_direct": false, "least_direct_gap_eV": 1.02, "density_g_per_cm3": 3.43, "volume_Å3_per_atom": 14.5, "magnetic_order": "antiferromagnetic", "kind_of_order_is_decided_in_this_method": true, "net_moment_μB_per_formula_unit": 0.0, "dimensions_of_bonding": 3, "is_polar": false, "nearest_neighbours_Å": {"Cr–O": 1.64, "Cu–O": 1.88}, "neighbours": {"Cu": "4 O (2 at 1.88 and 2 at 1.89 Å) [CuO₄ square]", "Cr": "4 O (2 at 1.64 and 2 at 1.65 Å) [CrO₄ tetrahedron]", "O1": "1 Cr at 1.65 Å and 1 Cu at 1.89 Å (Cr–O–Cu 132°)", "O2": "1 Cr at 1.64 Å and 1 Cu at 1.88 Å (Cr–O–Cu 137°)"}, "shortest_distances_of_other_pairs_Å": {"Cu–Cr": 3.23}, "lowest_mixture_of_other_formulas": [{"formula": "CuCr2O7", "space_group": "C2/c", "share_of_atoms": 0.833, "formation_energy_eV_per_atom": -1.536, "structure_is_from": "our own calculations"}, {"formula": "CuO", "space_group": "C2/c", "share_of_atoms": 0.167, "formation_energy_eV_per_atom": -0.771, "structure_is_from": "the Materials Project"}], "energy_above_that_mixture_meV_per_atom": 12}, "notes_on_the_results": {"notes": ["DFT reaches this structure both by itself and after a learned potential has taken the relaxation's first steps. No distortion of lower symmetry was looked for, except any that an order of spins or orbitals brings, so the crystal may be unstable against one.", "The crystal's relaxation moved far from the starting structure.", "Through its 4 O, Cu shares corners with 4 Cr. Through its 4 O, Cr shares corners with 4 Cu.", "The crystal lies 51 meV per atom above another structure of this formula, one from our own calculations in space group C2/c too but with its atoms arranged differently. That structure has a formation energy of −1.447 eV per atom and 12.1 Å³ per atom, and is listed with 12 atoms in its primitive cell. On its own mesh of k-points, that structure's gap is 0.8 eV in r²SCAN (a full calculation may find another magnetic order, and a gap that differs by about 1 eV).", "Another structure of this formula, one from the Materials Project in space group Cmcm, lies 39 meV per atom below the crystal.", "Without a U, the gap in r²SCAN of a compound with moments on an open d shell can be several times too narrow."]}, "run_times": {"relaxation_and_ground_state": ["The learned potential PET-OMat, first guess at the structure, which DFT may not use (12 atoms): 14 s on 4 vCPUs (AMD EPYC).", "r²SCAN single point, 10 runs (12 atoms): from 8 s (81 k-points, light settings) to 25 s (128 k-points, spin-polarised, light settings) on 4 vCPUs (AMD EPYC), summing to 2.4 min.", "r²SCAN single point, 15 runs (spin-polarised): from 7 s (12 atoms, 81 k-points, light settings) to 25 s (24 atoms, 120 k-points) on 16 vCPUs, summing to 3.2 min.", "r²SCAN relaxation, 5 runs (spin-polarised): from 8 s (12 atoms, 48 k-points, 2 steps) to 34 s (24 atoms, 120 k-points, 7 steps) on 16 vCPUs (AMD EPYC), summing to 97 s.", "r²SCAN single point with band energies, 2 runs (24 atoms, 120 k-points, spin-polarised): 17 s (bands at 22 k-points) and 45 s (bands at 136 k-points) on 16 vCPUs (AMD EPYC).", "Together these used 1.7 vCPU-hours."]}}